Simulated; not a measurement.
{"film": "amorphous ZrO₂", "guest": "Pt", "charge": "+2", "method": "Plane-wave PAW DFT in our DFT code, at Γ, in fixed periodic cells with one added atom of the guest. Many starts were proposed by a learned potential, and r²SCAN found every structure here, with a cutoff of 330 eV, coarse grids and a held total spin. Energies are single points at those structures, with a free spin and the program's search for lower electronic states, in r²SCAN, r²SCAN+rVV10 and PBEsol at 570 eV, and in HSE06 and DD-PBE0 at 510 eV. (The cutoffs are smooth, and the program's warnings quote their upper ends, 10% higher.) Another method may prefer another site, spin or path than r²SCAN's. DD-PBE0 is PBE0 with 1/ε∞ of exact exchange, here 0.22. A full shell with a wide gap was tested for a magnetic state only in r²SCAN. There is no spin–orbit coupling, and no thermal or zero-point term. A cell's highest filled and lowest empty Kohn–Sham levels are given where they lie at the guest, shifted for its images, which can put them outside the gap.", "cells": "The film is modelled by 6 periodic cells, with no surface, which were chosen from 12 for a low energy and a wide gap. First the learned potential PET-MAD-S 1.6 quenched them from the melt at a median rate of about 70 K/ps, with springs to keep hot anions from pairing. r²SCAN, in an earlier build of our DFT code, then aged each by keeping whichever of over 100 local disturbances lowered it, and r²SCAN+rVV10 relaxed it to zero stress. This record uses 3 of them.", "check_against_measurements": "This film and charge haven't been checked. In the method's main check, which it missed, singly charged ions' barriers in SiO₂ and As₂Se₃ were about a quarter too low. Six looser comparisons were from 56% too low to 31% too high, and four disputed or doubtful measurements were missed by factors of 2 to 9.", "known_errors": "Cells' barriers scatter by a median 21% of their mean. A missed chain leaves a barrier too high, and a missed site too low. Searched twice as hard from another seed, 11 barriers under 2.8 eV moved by a mean of 7% (37% at worst). Higher ones are usually too high: 11 moved by a mean of 12% (39% at worst), mostly downwards. The RPA, at r²SCAN's structures, differed from 113 full shells' barriers by a mean of 4%, and VASP's r²SCAN from 14 barriers by 1%. In cells four times as large, 9 barriers at charge +1 moved by a mean of 1.4%, and 3 other saddles weren't found again. Real films have rarer and deeper traps, and other defects, than a few small cells do.", "film_alone": {"atoms_in_a_cell": {"O": 72, "Zr": 36}, "density_g_per_cm3": 5.51, "r²SCAN_permittivity_at_Γ_as_a_median_of_three_cells": {"static": 21.48, "optical": 4.61}, "gap_at_Γ_eV": {"r²SCAN": 4.1, "r²SCAN+rVV10": 4.09, "PBEsol": 3.59, "HSE06": 5.17, "DD-PBE0": 5.66}}, "definitions": "A cell's barrier is the highest top on the lowest chain of hops found that takes the guest from its lowest site to a site at least 10 Å away, and counts from the lowest site. The search, in r²SCAN, pulled the guest from the low sites in many directions, ran elastic bands between some of them, converged the saddles that mattered, and relaxed to both sides of each. The other methods were run only at the first site and r²SCAN's one or two highest tops, so they can miss their own highest. It's that atom's own barrier, with no field and no other defect. The charge is the whole cell's, and the barrier has no correction for its images. The film's strain energy is that of its atoms as they stand, with the guest taken away, over the untouched film. Its lasting change compares the last site with the first, each emptied and relaxed. Two of the film's atoms count as bonded up to 0.33 Å over their covalent radii's sum, unless both are Si, Ge, B or P and they share two or more N, O or C neighbours. A bond is listed as broken or made only if their distance also changes by over 0.5 Å, and a metal's contacts with metals, Si or Ge aren't listed.", "this_charge's_mean_energy_over_the_stablest_at_mid-gap_eV": {"r²SCAN": 0.0, "HSE06": 0.0}, "mean_barrier_eV": {"r²SCAN": 3.53, "r²SCAN+rVV10": 3.51, "PBEsol": 3.19, "HSE06": 3.71, "DD-PBE0": 3.67}, "methods_spread_percent_of_r²SCAN's": 15, "methods_agree_on_the_cells'_order": false, "rates": {"about": "log₁₀ of the rate a second of such a move, from each method's mean barrier, with an assumed prefactor of 10¹³ a second, no field, and the film and the charge unchanged. An error of 0.2 eV is 1.5 powers of ten at 400 °C.", "100 °C": {"r²SCAN": -34.7, "r²SCAN+rVV10": -34.4, "PBEsol": -30.1, "HSE06": -37.1, "DD-PBE0": -36.6, "r²SCAN's_slowest_and_fastest_cells": [-38.4, -32.1]}, "400 °C": {"r²SCAN": -13.4, "r²SCAN+rVV10": -13.3, "PBEsol": -10.9, "HSE06": -14.8, "DD-PBE0": -14.5, "r²SCAN's_slowest_and_fastest_cells": [-15.5, -12.0]}}, "by_cell": {"cell 1": {"search": "17 paths that a learned potential proposed, 416 pulls and 18 bands met 318 sites and 84 converged saddles, in 17,933 force calls, of which the last 1,934 gained little or nothing.", "barrier_eV": {"r²SCAN": 3.34, "r²SCAN+rVV10": 3.29, "PBEsol": 3.23, "HSE06": 3.68, "DD-PBE0": 3.62}, "r²SCAN": {"lowest_site": {"film's_bonds_changed": {"broken": {"Zr–O": 7}, "made": {"Zr–O": 4}}, "neighbours_Å": "O 1.97, O 2.01, O 2.02, O 2.14, Zr 3.20", "guest's_Bader_charge_e": 0.78, "cell's_moment_μB": 0, "highest_filled_level": {"over_the_film's_valence_edge_eV": 0.44, "share_on_the_guest": 0.53}, "lowest_empty_level": {"over_the_film's_valence_edge_eV": 3.6, "share_on_the_guest": 0.32}, "film's_strain_energy_eV": 3.53, "atoms_within_3.6_Å_of_the_guest_xyz": "O 0.56 0.10 1.88; O -0.51 -0.17 -1.94; O 1.17 -1.47 -0.74; O -1.30 1.47 0.85; O -2.57 -0.74 1.12; Zr 1.69 -0.12 -2.49; Zr -1.44 0.18 2.65; O -0.89 2.39 -1.69; O 2.05 1.73 -1.57; Zr 2.83 1.44 0.35; Zr -0.60 -2.31 -2.25; O 1.37 3.02 0.43; Zr -3.33 0.61 -0.17; O 1.09 -2.64 2.10"}, "highest_top": {"distance_from_the_lowest_site_Å": 9.8, "film's_bonds_changed_since_then": {"broken": {"Zr–O": 8}, "made": {"Zr–O": 10}}, "neighbours_Å": "O 1.95, O 1.95, O 2.02", "guest's_Bader_charge_e": 0.72, "cell's_moment_μB": 0, "highest_filled_level": {"over_the_film's_valence_edge_eV": 0.87, "share_on_the_guest": 0.48}, "lowest_empty_level": {"over_the_film's_valence_edge_eV": 2.3, "share_on_the_guest": 0.49}, "film's_strain_energy_eV": 5.14, "atoms_within_3.6_Å_of_the_guest_xyz": "O -0.66 -0.81 -1.65; O -0.14 -0.08 1.95; O 1.02 0.87 -1.51; O -2.24 -1.34 0.84; Zr 1.31 -1.34 -2.08; O 0.31 2.81 0.24; O 2.54 1.18 1.24; O -2.19 1.52 -1.53; Zr -0.65 1.08 -2.83; O -2.42 1.32 1.46; O 1.69 -2.72 -0.67; Zr 1.27 1.10 2.82; Zr 2.17 2.41 -0.63; Zr -3.28 0.38 -0.29; Zr -1.00 -2.81 1.67; O 3.23 -0.27 -1.21"}, "hops": [{"top_eV": 3.16, "neighbours_at_the_top_Å": "O 1.97, O 2.00, O 2.10, O 2.59", "next_site_eV": 0.44, "neighbours_there_Å": "O 2.00, O 2.05, O 2.08, O 2.08", "guest_moves_Å": 5.0, "film's_largest_move_Å": 1.6, "lesser_sites_passed": 7}, {"top_eV": 2.84, "neighbours_at_the_top_Å": "O 1.95, O 2.05, O 2.08, O 2.35, O 2.61", "next_site_eV": 1.42, "neighbours_there_Å": "O 1.95, O 1.99, O 2.05, O 2.08", "guest_moves_Å": 2.3, "film's_largest_move_Å": 0.6, "lesser_sites_passed": 2}, {"top_eV": 2.77, "neighbours_at_the_top_Å": "O 2.00, O 2.07, O 2.13, O 2.29, O 2.39", "next_site_eV": 1.45, "neighbours_there_Å": "O 1.96, O 2.03, O 2.06, O 2.06, O 2.61", "guest_moves_Å": 2.6, "film's_largest_move_Å": 0.5, "lesser_sites_passed": 4}, {"top_eV": 2.83, "top_is": "the highest point of a pull or a band, as no saddle converged", "neighbours_at_the_top_Å": "O 1.95, O 2.03, O 2.11, O 2.33, O 2.46, Zr 2.64", "next_site_eV": 1.49, "neighbours_there_Å": "O 1.95, O 2.03, O 2.06, O 2.07, O 2.61", "guest_moves_Å": 0.0, "film's_largest_move_Å": 0.4, "lesser_sites_passed": 1}, {"top_eV": 2.82, "neighbours_at_the_top_Å": "O 1.97, O 1.98, O 2.15, O 2.31, Zr 2.68", "next_site_eV": 1.46, "neighbours_there_Å": "O 1.98, O 2.00, O 2.03, O 2.06", "guest_moves_Å": 2.7, "film's_largest_move_Å": 0.4, "lesser_sites_passed": 3}, {"top_eV": 3.34, "neighbours_at_the_top_Å": "O 1.95, O 1.95, O 2.02", "next_site_eV": 2.45, "neighbours_there_Å": "O 1.97, O 2.01, O 2.04, O 2.07", "guest_moves_Å": 1.3, "film's_largest_move_Å": 1.7, "lesser_sites_passed": 3}], "film's_bonds_changed_at_the_end": {"broken": {"Zr–O": 8}, "made": {"Zr–O": 10}}, "lasting_change_in_the_film_eV": -0.36}}, "cell 2": {"search": "4 paths that a learned potential proposed, 358 pulls and 18 bands met 215 sites and 47 converged saddles, in 13,819 force calls, of which the last 5,166 gained little or nothing.", "barrier_eV": {"r²SCAN": 3.8, "r²SCAN+rVV10": 3.82, "PBEsol": 3.28, "HSE06": 3.81, "DD-PBE0": 3.8}, "r²SCAN": {"lowest_site": {"film's_bonds_changed": {"made": {"Zr–O": 1}}, "neighbours_Å": "O 2.02, O 2.04, O 2.06, O 2.10", "guest's_Bader_charge_e": 0.86, "cell's_moment_μB": 0, "highest_filled_level": {"over_the_film's_valence_edge_eV": 0.7, "share_on_the_guest": 0.66}, "lowest_empty_level": {"over_the_film's_valence_edge_eV": 3.48, "share_on_the_guest": 0.34}, "film's_strain_energy_eV": 2.29, "atoms_within_3.6_Å_of_the_guest_xyz": "O 0.26 0.08 -2.00; O 2.01 0.30 0.11; O -1.88 -0.59 -0.61; O 0.08 0.00 2.10; O 0.71 -2.46 -1.37; Zr 2.15 -1.02 -1.68; O 0.83 2.71 -1.15; Zr 2.10 0.41 2.19; O -1.27 2.66 1.01; Zr -1.82 -0.15 -2.63; Zr -0.46 -1.94 2.62; O 1.30 -2.55 1.75; O -1.33 -2.94 1.04"}, "highest_top": {"distance_from_the_lowest_site_Å": 5.9, "film's_bonds_changed_since_then": {"broken": {"Zr–O": 10}, "made": {"Zr–O": 9}}, "neighbours_Å": "O 1.97, O 1.99, O 2.06, O 2.22, Zr 2.69", "guest's_Bader_charge_e": 0.77, "cell's_moment_μB": 0, "highest_filled_level": {"over_the_film's_valence_edge_eV": 1.03, "share_on_the_guest": 0.54}, "lowest_empty_level": {"over_the_film's_valence_edge_eV": 2.79, "share_on_the_guest": 0.43}, "film's_strain_energy_eV": 4.82, "atoms_within_3.6_Å_of_the_guest_xyz": "O -0.91 -1.63 -0.61; O 1.64 -0.61 0.95; O -1.84 0.90 -0.25; O 1.33 1.48 -0.98; Zr -0.54 2.55 -0.68; O 0.57 2.40 1.24; Zr 2.30 1.40 0.90; Zr -2.76 -1.06 -0.10; O -0.86 1.37 -2.62; O -0.14 -2.73 1.70; Zr 1.85 -2.75 0.55; O 2.58 -1.93 -1.09; O -1.21 0.23 3.20; O 1.62 -0.25 -3.20"}, "hops": [{"top_eV": 1.23, "neighbours_at_the_top_Å": "O 2.00, O 2.03, O 2.23, O 2.27", "next_site_eV": 0.01, "neighbours_there_Å": "O 2.02, O 2.05, O 2.05, O 2.05", "guest_moves_Å": 1.4, "film's_largest_move_Å": 0.4}, {"top_eV": 3.63, "top_is": "the highest point of a pull or a band, as no saddle converged", "neighbours_at_the_top_Å": "O 1.92, O 2.03, O 2.04, O 2.44, O 2.45, O 2.46", "next_site_eV": 2.07, "neighbours_there_Å": "O 1.93, O 2.02, O 2.03, O 2.04, Zr 2.73", "guest_moves_Å": 4.2, "film's_largest_move_Å": 1.4, "lesser_sites_passed": 7}, {"top_eV": 3.8, "neighbours_at_the_top_Å": "O 1.97, O 1.99, O 2.06, O 2.22, Zr 2.69", "next_site_eV": 2.23, "neighbours_there_Å": "O 1.97, O 1.99, O 2.01, O 2.10, Zr 2.67", "guest_moves_Å": 2.2, "film's_largest_move_Å": 0.8, "lesser_sites_passed": 1}, {"top_eV": 3.26, "neighbours_at_the_top_Å": "O 1.95, O 2.02, O 2.04, O 2.20, Zr 2.75", "next_site_eV": 0.87, "neighbours_there_Å": "O 1.98, O 2.00, O 2.00, O 2.04", "guest_moves_Å": 2.3, "film's_largest_move_Å": 0.9, "lesser_sites_passed": 2}, {"top_eV": 2.69, "top_is": "the highest point of a pull or a band, as no saddle converged", "neighbours_at_the_top_Å": "O 1.95, O 2.00, O 2.02, O 2.09, O 2.49, Zr 2.68", "next_site_eV": 0.86, "neighbours_there_Å": "O 1.98, O 1.99, O 1.99, O 2.03", "guest_moves_Å": 0.0, "film's_largest_move_Å": 0.5}, {"top_eV": 3.46, "neighbours_at_the_top_Å": "O 1.97, O 2.02, O 2.09, O 2.40", "next_site_eV": 2.85, "neighbours_there_Å": "O 1.98, O 2.05, O 2.05, O 2.11, Zr 2.53", "guest_moves_Å": 5.2, "film's_largest_move_Å": 0.7, "lesser_sites_passed": 6}], "film's_bonds_changed_at_the_end": {"broken": {"Zr–O": 8}, "made": {"Zr–O": 6}}, "lasting_change_in_the_film_eV": 0.39}}, "cell 3": {"search": "32 paths that a learned potential proposed, 593 pulls and 28 bands met 354 sites and 138 converged saddles, in 23,196 force calls, of which the last 5,300 gained little or nothing. It had gone on from a lower site that was found after it first ended.", "barrier_eV": {"r²SCAN": 3.43, "r²SCAN+rVV10": 3.41, "PBEsol": 3.07, "HSE06": 3.63, "DD-PBE0": 3.59}, "r²SCAN": {"lowest_site": {"film's_bonds_changed": {"broken": {"Zr–O": 19}, "made": {"Zr–O": 19}}, "neighbours_Å": "O 1.95, O 2.02, O 2.04, O 2.05", "guest's_Bader_charge_e": 0.89, "cell's_moment_μB": 0, "highest_filled_level": {"over_the_film's_valence_edge_eV": 0.87, "share_on_the_guest": 0.58}, "lowest_empty_level": {"over_the_film's_valence_edge_eV": 3.57, "share_on_the_guest": 0.33}, "film's_strain_energy_eV": 2.27, "atoms_within_3.6_Å_of_the_guest_xyz": "O 0.78 -1.77 -0.29; O 0.34 -0.24 1.97; O -0.65 -0.18 -1.92; O -0.33 2.00 -0.28; Zr -2.06 1.42 -1.51; O 1.81 1.00 -2.26; Zr 1.75 2.47 -0.68; O -2.57 0.26 1.81; Zr 0.01 -2.44 -2.04; O 2.61 1.54 1.00; O -1.29 -2.62 1.47; Zr -0.95 0.81 3.30; Zr 2.31 0.34 2.65"}, "highest_top": {"distance_from_the_lowest_site_Å": 6.9, "film's_bonds_changed_since_then": {"made": {"Zr–O": 1}}, "neighbours_Å": "O 2.02, O 2.02, O 2.29, O 2.38, O 2.42, O 2.45, Zr 2.59, Zr 2.69", "guest's_Bader_charge_e": 0.72, "cell's_moment_μB": 0.0, "guest's_Hirshfeld_moment_μB": 0.01, "highest_filled_level": {"over_the_film's_valence_edge_eV": 0.76, "share_on_the_guest": 0.49}, "lowest_empty_level": {"over_the_film's_valence_edge_eV": 1.89, "share_on_the_guest": 0.47}, "film's_strain_energy_eV": 2.68, "atoms_within_3.6_Å_of_the_guest_xyz": "O 1.90 -0.11 -0.67; O -1.86 -0.09 0.79; O -0.32 -1.87 -1.29; O 1.46 1.18 1.47; O -0.84 1.61 -1.59; O 0.10 -2.02 1.38; Zr 1.01 2.34 -0.45; Zr 1.53 -2.21 -0.12; Zr -1.89 -2.13 0.26; Zr -1.45 1.58 2.07; O -0.75 2.92 0.58; O 0.86 0.00 -3.49"}, "hops": [{"top_eV": 2.05, "neighbours_at_the_top_Å": "O 1.90, O 2.04, O 2.15, O 2.45, O 2.54", "next_site_eV": 1.06, "neighbours_there_Å": "O 2.03, O 2.07, O 2.07, O 2.07", "guest_moves_Å": 2.8, "film's_largest_move_Å": 0.4, "lesser_sites_passed": 3}, {"top_eV": 2.56, "top_is": "the highest point of a pull or a band, as no saddle converged", "neighbours_at_the_top_Å": "O 2.03, O 2.05, O 2.08, O 2.11", "next_site_eV": 1.23, "neighbours_there_Å": "O 1.99, O 2.00, O 2.07, O 2.08", "guest_moves_Å": 2.5, "film's_largest_move_Å": 0.6, "lesser_sites_passed": 1}, {"top_eV": 3.07, "neighbours_at_the_top_Å": "O 2.02, O 2.05, O 2.06, O 2.15, Zr 2.69", "next_site_eV": 2.14, "neighbours_there_Å": "O 1.99, O 2.06, O 2.06, O 2.07, O 2.49, Zr 2.65", "guest_moves_Å": 2.2, "film's_largest_move_Å": 0.6, "lesser_sites_passed": 1}, {"top_eV": 3.43, "neighbours_at_the_top_Å": "O 2.02, O 2.02, O 2.29, O 2.38, O 2.42, O 2.45, Zr 2.59, Zr 2.69", "next_site_eV": 2.63, "neighbours_there_Å": "O 1.98, O 2.03, O 2.05, O 2.08, Zr 2.60, O 2.60, Zr 2.64", "guest_moves_Å": 0.7, "film's_largest_move_Å": 0.8}, {"top_eV": 3.26, "neighbours_at_the_top_Å": "O 1.99, O 2.00, O 2.02, O 2.23, Zr 2.69, Zr 2.69", "next_site_eV": 1.83, "neighbours_there_Å": "O 1.98, O 2.01, O 2.02, O 2.06, Zr 3.08", "guest_moves_Å": 1.7, "film's_largest_move_Å": 0.9, "lesser_sites_passed": 1}, {"top_eV": 3.38, "neighbours_at_the_top_Å": "O 2.00, O 2.01, O 2.05, O 2.27, O 2.58", "next_site_eV": 2.23, "neighbours_there_Å": "O 2.01, O 2.02, O 2.06, O 2.12, Zr 2.65, Zr 2.79", "guest_moves_Å": 1.9, "film's_largest_move_Å": 1.8, "lesser_sites_passed": 4}], "film's_bonds_changed_at_the_end": {"broken": {"Zr–O": 5}, "made": {"Zr–O": 3}}, "lasting_change_in_the_film_eV": 0.89}}}, "doubts": ["Some of these results are doubtful; see the notes after them."], "notes_on_the_results": {"doubts": ["The search in cell 1 was still finding lower chains or sites near its end.", "In cell 3 the guest leaves the film damaged, so a lower way probably exists, which may be a collective one."]}, "run_times": ["further relaxations at one charge, in r²SCAN at the searches' cutoff, in our DFT code, 3 runs (109 atoms): 69 to 88 s each on one H100.", "a stretch of the search for hops, in r²SCAN at the searches' cutoff, in our DFT code, 8 runs (109 atoms): 327 to 1,329 s each on one H100.", "searches for saddles and their ends with a learned potential, and not DFT, 8 runs (109 atoms): 281 to 785 s each on one shared H100.", "saddles from proposed paths, in r²SCAN at the searches' cutoff, in our DFT code, 4 runs (109 atoms): 98 to 339 s each on one H100.", "single points in r²SCAN, with the search for lower states, in our DFT code, 13 runs (108 to 109 atoms): 100 to 1,583 s each on 8 vCPUs (AMD EPYC 9755).", "single points in r²SCAN, then r²SCAN+rVV10, then PBEsol, with the search for lower states, in our DFT code, 9 runs (109 atoms): 273 to 1,516 s each on 8 vCPUs (AMD EPYC 9755).", "single points in HSE06, then DD-PBE0, with the search for lower states, in our DFT code, 9 runs (109 atoms): 33 to 83 s each on one H100.", "relaxations of the film with the guest taken out, in r²SCAN at the searches' cutoff, in our DFT code, 4 runs (108 atoms): 196 to 555 s each on 4 vCPUs (AMD EPYC 9755).", "bands that could complete a lower chain, in r²SCAN at the searches' cutoff, in our DFT code, 3 runs (109 atoms): 46 to 87 s each on one H100."]}